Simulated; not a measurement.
{"formula": "Zr4CO", "space_group": "Pnc2", "property": "electric field gradients and quadrupole couplings", "method": {"name": "r²SCAN", "program": "dft", "known_error": "In our tests on 74 crystals, 83 quadrupole couplings of various elements lay typically 10% from the measured ones, and within 25% four times in five, though small ones can be far off."}, "notes": ["The gradients are for atoms at rest. Vzz is the tensor's principal value of largest size. A coupling is the size of eQVzz/h, for the isotope's tabulated quadrupole moment Q (Stone, IAEA, INDC(NDS)-0833, 2021). A site's number counts its element's sites in the structure's order."], "caution": "Some of these results are doubtful; see the notes after them.", "structure": {"cell": {"a": 5.736, "b": 5.285, "c": 6.51}, "sites": [["Zr", "4c", 0.169, 0.2453, 0], ["Zr", "4c", 0.3326, 0.7394, 0.2467], ["C", "2a", 0, 0, 0.7512], ["O", "2b", 0.5, 0, 0.9992]], "relaxed_in": "r²SCAN", "starting_structure": "a calculated one from the Alexandria database"}, "values": {"sites": {"Zr1": {"Vzz_1e21_V_per_m2": -12.3, "asymmetry": 0.64, "isotope": "91Zr", "quadrupole_coupling_size_MHz": 52.4, "highest_NQR_line_MHz": 14.7}, "Zr2": {"Vzz_1e21_V_per_m2": -6.77, "asymmetry": 0.1, "isotope": "91Zr", "quadrupole_coupling_size_MHz": 28.8, "highest_NQR_line_MHz": 8.63}, "C": {"Vzz_1e21_V_per_m2": -0.61, "asymmetry": 1.0}, "O": {"Vzz_1e21_V_per_m2": 0.35, "asymmetry": 0.83, "Vzz_axis": "at 53° to its shortest bond (to Zr)", "isotope": "17O", "quadrupole_coupling_size_MHz": 0.216, "highest_NQR_line_MHz": 0.059}}}, "ground_state": {"method": "r²SCAN", "program": "dft", "energy_above_hull_meV_per_atom": 70, "magnetic_order": "none"}, "notes_on_the_results": {"notes": ["By Löwdin's projections, O's p orbital along the axis of Vzz holds 1.64 electrons, and the two across it 1.64 each on average. These counts move charge from anions to cations, so they compare only between sites with like neighbours, and to about 0.03 electron. In our tests an imbalance of under 0.2 electron followed the gradient poorly.", "At Zr1, Zr2 and C, a coarser mesh of k-points may change the gradient by up to a quarter, or by 0.04 × 10²¹ V/m² where it is small.", "Where the asymmetry is near 1, Vzz's sign and axis say little."]}, "run_times": {"this_property": ["r²SCAN single point with electric field gradients, 2 runs (12 atoms): 10 s (480 k-points) and 16 s (896 k-points) on 16 vCPUs (AMD EPYC).", "r²SCAN single point (12 atoms, 480 k-points): 14 s on 16 vCPUs (AMD EPYC).", "Together these used 11 vCPU-minutes."]}}